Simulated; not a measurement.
{"formula": "BiI", "space_group": "C2/m", "property": "spin–orbit splittings at the band edges", "method": {"name": "r²SCAN with spin–orbit coupling", "program": "dft", "known_error": "In our tests on 11 semiconductors with no atom heavier than tellurium, r²SCAN's split-off energies were typically 5% under the measured ones (in Carrier and Wei, arXiv:cond-mat/0403409), while its gaps are usually too narrow, and its spin splittings have had only one test against measurement (Sakano et al., arXiv:1205.3005)."}, "notes": ["The bands, and so the gap, were made self-consistent with spin–orbit coupling, with no atom moved.", "The remaining notes are on the crystal's structure and ground state.", "Without spin–orbit coupling, the gap in r²SCAN+rVV10 of a compound of Pb, Bi or Po can be far wider than the real one, as it is in PbTe and Bi₂Te₃.", "With spin–orbit coupling a gap in r²SCAN+rVV10 is usually too narrow, so it needn't be nearer the real one than the gap without."], "values": {"r²SCAN_gap_without_the_coupling_eV": 1.01, "r²SCAN_gap_with_the_coupling_eV": 0.0}, "measured": ["The measured band gap is 0.125 eV, at 316 K, by angle-resolved photoemission, on a single crystal, taken here to be of the form with space group C2/m (Zhao et al., arXiv:2407.19375, 2024).", "A measured gap includes the effects of vibrations and of spin–orbit coupling, which usually narrow it, and an optical one is lower again by the exciton's binding. Where the gap is indirect, a value that isn't said to be direct or indirect may be the lowest direct gap.", "Measured: band gap 0.09 eV (ARPES).", "Measured: band gap 0.14 eV (ARPES on cleaved)."], "structure": {"cell": {"a": 14.805, "b": 4.363, "c": 10.571, "beta": 108.4}, "sites": [["Bi", "4i", 0.1772, 0, 0.4898], ["Bi", "4i", 0.2065, 0, 0.7896], ["I", "4i", 0.1354, 0, 0.1192], ["I", "4i", 0.4511, 0, 0.2739]], "relaxed_in": "r²SCAN+rVV10", "starting_structure": "a measured one from the Crystallography Open Database"}, "ground_state": {"method": "r²SCAN+rVV10", "program": "dft", "energy_above_hull_meV_per_atom": 12, "magnetic_order": "none"}, "notes_on_the_results": {"notes": ["With the coupling any gap is under 0.05 eV in this functional, so there are no band edges to tell of."]}, "run_times": {"this_property": ["r²SCAN single point, 2 runs (8 atoms): 11 s (36 k-points) and 21 s (120 k-points) on 4 vCPUs.", "r²SCAN single point with band energies, 3 runs (8 atoms, 36 k-points): from 15 s (bands at 22 k-points) to 24 s (bands at 10 k-points) on 4 vCPUs, summing to 57 s.", "r²SCAN+SOC single point with band energies (8 atoms, 36 k-points, with a search for the band edges over many further k-points): 14 s on 16 vCPUs (AMD EPYC).", "Together these used 9.7 vCPU-minutes."]}}